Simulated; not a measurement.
{"material": "Zr₃Si₂ on CdZnTe₂(001)", "family": "metallic compounds on III–V and II–VI semiconductors", "design": {"semiconductor": "CdZnTe2", "face": "(001)", "contact": "Zr3Si2"}, "name": "Zr₃Si₂ on CdZnTe₂(001)", "semiconductor": "CdZnTe2", "semiconductor_face": "(001)", "contact": "Zr3Si2", "contact_structure": "U₃Si₂ type", "contact_space_group": "P4/mbm", "spin": "none, so any magnetic order is left out", "terminating_element": null, "segregated_element": null, "method": "Periodic cells of alternating semiconductor and contact, each with two interfaces and its own orientation of the contact, which takes the strain. The learned potential PET-MAD chose each cell's endings and arrangement. Our DFT code then relaxed all but the semiconductor's middle in r²SCAN (with that build's own PAW datasets, at 480 eV). That build's own runs of the bulk crystals set its energies and levels against tables of the crystals' lattices, energies of formation and HSE06 band edges. Those tables and the comparison with measurements were made beforehand, with older builds of our DFT code. A barrier joins r²SCAN's Fermi level to the bulk's HSE06 band edges through the electrostatic potential in that middle, with spin–orbit coupling in the valence edge. It and the interface energy are means of the cell's two interfaces. The interface energy is against the bulk semiconductor and the strained contact, whose strain energy is the learned potential's, at the chemical potentials given, which are in the middle of any range that is left free, and against the pure element for any added atoms. That with no reservoir has each cell at the potentials that favour it least, of those that the two crystals allow with the difference between the two mixed elements held as given. A relaxation has settled once its forces are under 0.12 eV/Å and the next step promises under 0.03 eV, or once they are under 0.35 eV/Å and two steps have gained under 0.03 eV.", "check_against_measurements": {"summary": "This method failed its comparison with measurements on such contacts. Against 47 published barriers of cleanly laid contacts on III–V crystals, nearly all pure metals and two on an antimony-covered face, it was 0.30 eV off (root mean square), and 0.19 eV too low on average. The difference between two contacts on one crystal was 0.22 eV off, which is worse than the 0.17 eV of predicting none, though the difference between two semiconductors under one metal did beat that. These compounds, the ordered alloys and interface energies are unchecked. So these values are this method's, and aren't known to be a real contact's.", "properties": {}}, "notes": ["every interface is clean and at 0 K; the search lets the outer 3 to 4 Å of each crystal mix, which for a reactive metal can take up most or all of the contact, as that may be only 11 Å thick", "the search is short and can miss the lowest arrangement, and the barriers have no image lowering or band bending", "the k-mesh is shifted to leave out the zone's centre, so states at a band's very edge aren't sampled; a negative barrier means that the Fermi level lies in the band, and its size is rough", "VASP supplied the band edges' small steps from the k-mesh to the true extrema, and the spin–orbit shift", "the two mixed elements' chemical potentials differ as the energies of formation of CdTe and ZnTe do, or as nearly as the contact allows", "CdZnTe₂ is an ordered crystal, which stands for the alloy with equal parts", "a parent compound's calculated gap is 0.2 to 0.4 eV too narrow, so this crystal's is probably narrower than the real alloy's", "the comparison with measurements above has no II–VI crystal; in a separate one, electron barriers on ZnS, ZnTe and CdTe were nearly 0.4 eV too low"], "caution": "Some of these results are doubtful; see the notes after them.", "electron_barrier_eV": 0.84, "hole_barrier_eV": 0.64, "hse06_band_gap_eV": 1.48, "interface_energy_J_per_m2": 0.22, "interface_energy_with_no_reservoir_J_per_m2": 1.05, "values_are": "means over the cells", "cells_without_a_result": 0, "barrier_standard_error_eV": 0.2, "barrier_standard_error_is": "from the difference between a cell's two interfaces", "chemical_potentials_against_the_elements_eV": {"Cd": -0.56, "Zn": -0.56, "Te": -0.56, "Zr": -0.78, "Si": -1.17}, "cells": [{"contact_face": "(001)", "contact_strains_percent": [-0.6, -0.6], "area_angstrom2": 99.8, "formula": "Cd19Si24Te46Zn21Zr44", "electron_barrier_eV": 0.97, "hole_barrier_eV": 0.51, "interface_energy_J_per_m2": 0.15, "rough_electron_barriers_at_the_semiconductors_upper_and_lower_faces_from_the_field_in_its_middle_eV": [1.14, 0.79], "depth_of_the_deepest_atom_whose_bonding_differs_from_the_bulks_angstrom": 3.4, "k_mesh": [4, 4, 1], "largest_force_eV_per_angstrom": 0.038, "relaxation_settled": true, "thickest_mixed_layer_angstrom": 0.0, "contact_atoms": 68, "contact_atoms_over_3.6_angstrom_from_the_semiconductors": 46, "structure_from_the_learned_potential": {"lattice_angstrom": [[4.468, 8.936, 0.0], [-8.936, 4.468, 0.0], [4.173, -0.266, 40.595]], "species": ["Zr", "Zr", "Si", "Si", "Si", "Zr", "Si", "Zr", "Si", "Si", "Si", "Si", "Zr", "Zr", "Zr", "Zr", "Zr", "Zr", "Zr", "Zr", "Te", "Te", "Te", "Te", "Te", "Cd", "Cd", "Cd", "Cd", "Te", "Te", "Te", "Te", "Te", "Zn", "Zn", "Zn", "Zn", "Zn", "Te", "Te", "Te", "Te", "Te", "Cd", "Cd", "Cd", "Cd", "Cd", "Te", "Te", "Te", "Te", "Te", "Zn", "Zn", "Zn", "Zn", "Zn", "Te", "Te", "Te", "Te", "Te", "Cd", "Cd", "Cd", "Cd", "Cd", "Te", "Te", "Te", "Te", "Te", "Zn", "Zn", "Zn", "Zn", "Zn", "Te", "Te", "Te", "Te", "Te", "Cd", "Cd", "Cd", "Cd", "Cd", "Te", "Te", "Te", "Te", "Te", "Zn", "Zn", "Zn", "Te", "Te", "Te", "Zn", "Te", "Te", "Te", "Zn", "Zn", "Zr", "Zr", "Zr", "Zr", "Zr", "Zr", "Zr", "Zr", "Si", "Si", "Si", "Si", "Si", "Si", "Si", "Si", "Zr", "Zr", "Zr", "Zr", "Zr", "Zr", "Zr", "Zr", "Zr", "Zr", "Zr", "Zr", "Si", "Si", "Si", "Si", "Si", "Si", "Si", "Si", "Zr", "Zr", "Zr", "Zr", "Zr", "Zr", "Zr", "Zr", "Zr", "Zr", "Zr", "Zr"], "cartesian_positions_angstrom": [[-4.201, 9.282, -16.578], [0.266, 7.052, -16.537], [-4.195, 6.495, -16.524], [1.93, 4.788, -16.507], [-1.391, 9.306, -16.492], [-6.454, 4.816, -16.474], [-1.996, 5.408, -16.494], [-1.979, 2.591, -16.473], [2.499, 8.705, -16.451], [0.834, 2.615, -16.413], [-4.249, 12.078, -16.417], [-4.778, 2.566, -16.381], [-2.353, 7.522, -14.753], [-0.168, 4.55, -14.707], [-5.933, 7.406, -14.697], [-3.87, 4.505, -14.672], [-2.429, 11.11, -14.676], [2.803, 6.531, -14.675], [-0.138, 0.783, -14.643], [0.721, 9.585, -14.595], [-2.008, 2.789, -13.361], [-6.489, 4.771, -13.28], [-1.455, 9.227, -12.584], [2.686, 8.438, -12.552], [1.847, 4.518, -12.534], [-3.388, 6.439, -12.127], [2.06, 6.627, -10.473], [-2.108, 10.977, -10.456], [-6.809, 6.883, -10.43], [-4.296, 6.657, -9.395], [-0.341, 2.249, -9.392], [-4.122, 2.255, -9.366], [-0.369, 6.712, -9.326], [-4.469, 11.187, -9.124], [-4.451, 4.354, -7.844], [-4.446, 8.876, -7.774], [0.001, 0.191, -7.792], [-0.031, 4.473, -7.897], [0.008, 8.947, -7.907], [-6.702, 4.468, -6.376], [2.234, 4.468, -6.376], [2.234, 8.936, -6.376], [-2.234, 4.468, -6.376], [-2.234, 8.936, -6.376], [-2.234, 11.169, -4.653], [-6.702, 6.702, -4.653], [2.234, 6.702, -4.653], [-2.234, 2.234, -4.653], [-2.234, 6.702, -4.653], [0.0, 11.169, -2.929], [-4.468, 6.702, -2.929], [-4.468, 11.169, -2.929], [-0.0, 2.234, -2.929], [-0.0, 6.702, -2.929], [-4.468, 4.468, -1.464], [-4.468, 8.936, -1.464], [0.0, 0.0, -1.464], [-0.0, 4.468, -1.464], [-0.0, 8.936, -1.464], [-6.702, 4.468, -0.0], [2.234, 4.468, -0.0], [2.234, 8.936, -0.0], [-2.234, 4.468, -0.0], [-2.234, 8.936, -0.0], [-2.234, 11.169, 1.724], [-6.702, 6.702, 1.724], [2.234, 6.702, 1.724], [-2.234, 2.234, 1.724], [-2.234, 6.702, 1.724], [0.0, 11.169, 3.447], [-4.468, 6.702, 3.447], [-4.468, 11.169, 3.447], [-0.0, 2.234, 3.447], [-0.0, 6.702, 3.447], [-4.468, 4.468, 4.912], [-4.468, 8.936, 4.912], [0.0, 0.0, 4.912], [-0.0, 4.468, 4.912], [-0.0, 8.936, 4.912], [-6.702, 4.468, 6.376], [2.234, 4.468, 6.376], [2.234, 8.936, 6.376], [-2.234, 4.468, 6.376], [-2.234, 8.936, 6.376], [-2.219, 11.162, 8.114], [-6.887, 6.709, 8.079], [2.252, 6.703, 8.146], [-2.22, 2.236, 8.115], [-2.166, 6.704, 8.12], [-0.0, 6.74, 9.824], [0.02, 10.823, 9.826], [-0.031, 2.503, 9.889], [-4.446, 11.042, 9.841], [-4.5, 6.757, 9.83], [-4.73, 4.298, 10.296], [4.287, 8.997, 10.459], [0.054, 6.766, 12.404], [-2.396, 8.852, 12.507], [1.955, 4.616, 12.511], [-6.415, 4.213, 12.556], [-4.398, 6.87, 12.519], [2.467, 9.394, 12.595], [-2.272, 4.536, 13.456], [-4.541, 11.23, 13.646], [0.003, 9.01, 13.776], [-6.729, 6.724, 13.763], [1.822, 7.148, 14.748], [-1.929, 10.861, 14.752], [-8.606, 4.888, 14.761], [-4.889, 8.636, 14.758], [-1.813, 7.113, 14.806], [0.303, 4.113, 14.816], [-4.806, 5.012, 14.844], [-2.714, 2.01, 14.859], [-6.74, 4.001, 16.597], [-2.814, 9.013, 16.601], [-0.61, 2.281, 16.601], [2.739, 9.02, 16.607], [2.188, 5.088, 16.604], [-0.007, 6.205, 16.614], [-4.549, 2.897, 16.613], [-3.919, 6.817, 16.628], [-4.507, 11.252, 16.654], [-0.037, 9.023, 16.669], [-6.744, 6.777, 16.668], [-2.266, 4.56, 16.673], [-1.83, 7.124, 18.492], [-8.543, 4.886, 18.492], [-2.708, 1.982, 18.491], [-4.933, 8.685, 18.488], [0.303, 4.108, 18.488], [-1.938, 10.828, 18.496], [-4.849, 4.987, 18.491], [1.864, 7.212, 18.494], [-0.01, 6.205, 20.365], [-6.709, 3.989, 20.372], [-0.607, 2.293, 20.367], [-2.843, 8.991, 20.366], [-4.529, 2.896, 20.375], [2.168, 5.112, 20.366], [-3.939, 6.805, 20.365], [2.772, 9.055, 20.368], [-0.036, 9.022, 20.375], [-6.739, 6.785, 20.372], [-2.272, 4.549, 20.369], [-4.503, 11.253, 20.374], [-1.856, 7.103, 22.223], [-8.525, 4.916, 22.249], [-2.69, 2.005, 22.255], [-4.945, 8.66, 22.238], [0.294, 4.098, 22.257], [-1.924, 10.831, 22.228], [-4.843, 4.993, 22.271], [1.862, 7.22, 22.211]]}, "structure_relaxed_in_r2scan": {"lattice_angstrom": [[4.468, 8.936, 0.0], [-8.936, 4.468, 0.0], [4.175, -0.272, 40.543]], "species": ["Zr", "Zr", "Si", "Si", "Si", "Zr", "Si", "Zr", "Si", "Si", "Si", "Si", "Zr", "Zr", "Zr", "Zr", "Zr", "Zr", "Zr", "Zr", "Te", "Te", "Te", "Te", "Te", "Cd", "Cd", "Cd", "Cd", "Te", "Te", "Te", "Te", "Te", "Zn", "Zn", "Zn", "Zn", "Zn", "Te", "Te", "Te", "Te", "Te", "Cd", "Cd", "Cd", "Cd", "Cd", "Te", "Te", "Te", "Te", "Te", "Zn", "Zn", "Zn", "Zn", "Zn", "Te", "Te", "Te", "Te", "Te", "Cd", "Cd", "Cd", "Cd", "Cd", "Te", "Te", "Te", "Te", "Te", "Zn", "Zn", "Zn", "Zn", "Zn", "Te", "Te", "Te", "Te", "Te", "Cd", "Cd", "Cd", "Cd", "Cd", "Te", "Te", "Te", "Te", "Te", "Zn", "Zn", "Zn", "Te", "Te", "Te", "Zn", "Te", "Te", "Te", "Zn", "Zn", "Zr", "Zr", "Zr", "Zr", "Zr", "Zr", "Zr", "Zr", "Si", "Si", "Si", "Si", "Si", "Si", "Si", "Si", "Zr", "Zr", "Zr", "Zr", "Zr", "Zr", "Zr", "Zr", "Zr", "Zr", "Zr", "Zr", "Si", "Si", "Si", "Si", "Si", "Si", "Si", "Si", "Zr", "Zr", "Zr", "Zr", "Zr", "Zr", "Zr", "Zr", "Zr", "Zr", "Zr", "Zr"], "cartesian_positions_angstrom": [[-4.202, 9.286, -16.584], [0.257, 7.053, -16.542], [-4.184, 6.5, -16.537], [1.926, 4.784, -16.513], [-1.386, 9.322, -16.502], [-6.453, 4.821, -16.486], [-1.995, 5.411, -16.498], [-1.982, 2.595, -16.477], [2.498, 8.7, -16.478], [0.824, 2.613, -16.432], [-4.257, 12.082, -16.445], [-4.771, 2.57, -16.397], [-2.355, 7.525, -14.766], [-0.155, 4.565, -14.714], [-5.92, 7.402, -14.702], [-3.878, 4.526, -14.66], [-2.443, 11.113, -14.684], [2.812, 6.542, -14.676], [-0.144, 0.795, -14.636], [0.714, 9.559, -14.61], [-2.005, 2.805, -13.373], [-6.502, 4.768, -13.288], [-1.477, 9.25, -12.614], [2.676, 8.451, -12.571], [1.874, 4.524, -12.562], [-3.365, 6.427, -12.133], [2.058, 6.628, -10.489], [-2.111, 10.964, -10.438], [-6.807, 6.872, -10.431], [-4.298, 6.655, -9.397], [-0.342, 2.26, -9.402], [-4.119, 2.251, -9.369], [-0.368, 6.706, -9.332], [-4.479, 11.189, -9.129], [-4.46, 4.343, -7.832], [-4.453, 8.874, -7.772], [0.001, 0.209, -7.788], [-0.022, 4.476, -7.894], [0.008, 8.947, -7.906], [-6.702, 4.468, -6.376], [2.234, 4.468, -6.376], [2.234, 8.936, -6.376], [-2.234, 4.468, -6.376], [-2.234, 8.936, -6.376], [-2.234, 11.169, -4.653], [-6.702, 6.702, -4.653], [2.234, 6.702, -4.653], [-2.234, 2.234, -4.653], [-2.234, 6.702, -4.653], [0.0, 11.169, -2.929], [-4.468, 6.702, -2.929], [-4.468, 11.169, -2.929], [0.0, 2.234, -2.929], [0.0, 6.702, -2.929], [-4.468, 4.468, -1.464], [-4.468, 8.936, -1.464], [0.0, 0.0, -1.464], [0.0, 4.468, -1.464], [0.0, 8.936, -1.464], [-6.702, 4.468, 0.0], [2.234, 4.468, 0.0], [2.234, 8.936, 0.0], [-2.234, 4.468, 0.0], [-2.234, 8.936, 0.0], [-2.234, 11.169, 1.724], [-6.702, 6.702, 1.724], [2.234, 6.702, 1.724], [-2.234, 2.234, 1.724], [-2.234, 6.702, 1.724], [0.0, 11.169, 3.447], [-4.468, 6.702, 3.447], [-4.468, 11.169, 3.447], [0.0, 2.234, 3.447], [0.0, 6.702, 3.447], [-4.468, 4.468, 4.912], [-4.468, 8.936, 4.912], [0.0, 0.0, 4.912], [0.0, 4.468, 4.912], [0.0, 8.936, 4.912], [-6.702, 4.468, 6.376], [2.234, 4.468, 6.376], [2.234, 8.936, 6.376], [-2.234, 4.468, 6.376], [-2.234, 8.936, 6.376], [-2.222, 11.165, 8.104], [-6.893, 6.708, 8.071], [2.249, 6.701, 8.145], [-2.243, 2.235, 8.098], [-2.169, 6.706, 8.131], [0.003, 6.718, 9.853], [0.01, 10.812, 9.816], [-0.051, 2.516, 9.87], [-4.448, 11.035, 9.844], [-4.506, 6.753, 9.851], [-4.726, 4.288, 10.295], [4.268, 9.005, 10.365], [-0.007, 6.761, 12.437], [-2.398, 8.822, 12.53], [1.947, 4.62, 12.53], [-6.388, 4.229, 12.596], [-4.416, 6.865, 12.537], [2.438, 9.373, 12.617], [-2.267, 4.516, 13.47], [-4.529, 11.239, 13.654], [0.001, 9.018, 13.809], [-6.742, 6.738, 13.798], [1.814, 7.159, 14.77], [-1.915, 10.824, 14.796], [-8.564, 4.896, 14.809], [-4.906, 8.632, 14.784], [-1.829, 7.11, 14.827], [0.306, 4.138, 14.823], [-4.8, 5.011, 14.866], [-2.694, 1.998, 14.871], [-6.722, 4.008, 16.633], [-2.809, 9.0, 16.637], [-0.601, 2.28, 16.628], [2.742, 9.021, 16.638], [2.192, 5.093, 16.636], [-0.001, 6.223, 16.637], [-4.545, 2.89, 16.64], [-3.934, 6.827, 16.658], [-4.495, 11.25, 16.642], [-0.034, 9.016, 16.664], [-6.737, 6.783, 16.663], [-2.265, 4.56, 16.698], [-1.836, 7.118, 18.505], [-8.535, 4.893, 18.495], [-2.706, 1.976, 18.491], [-4.934, 8.692, 18.507], [0.305, 4.116, 18.487], [-1.937, 10.817, 18.503], [-4.842, 4.986, 18.504], [1.864, 7.213, 18.498], [-0.005, 6.205, 20.351], [-6.714, 3.978, 20.353], [-0.606, 2.296, 20.347], [-2.845, 8.99, 20.35], [-4.53, 2.887, 20.351], [2.172, 5.12, 20.35], [-3.94, 6.804, 20.352], [2.778, 9.053, 20.344], [-0.033, 9.022, 20.353], [-6.74, 6.781, 20.349], [-2.268, 4.552, 20.348], [-4.505, 11.253, 20.348], [-1.848, 7.097, 22.191], [-8.52, 4.91, 22.201], [-2.704, 2.013, 22.222], [-4.954, 8.659, 22.204], [0.304, 4.09, 22.208], [-1.927, 10.811, 22.198], [-4.841, 4.987, 22.221], [1.874, 7.234, 22.179]]}}, {"contact_face": "(100)", "contact_strains_percent": [-0.6, -4.7], "area_angstrom2": 99.8, "formula": "Cd20Si24Te49Zn20Zr44", "electron_barrier_eV": 0.7, "hole_barrier_eV": 0.77, "interface_energy_J_per_m2": 0.28, "rough_electron_barriers_at_the_semiconductors_upper_and_lower_faces_from_the_field_in_its_middle_eV": [1.06, 0.35], "k_mesh": [4, 4, 1], "largest_force_eV_per_angstrom": 0.092, "relaxation_settled": true, "thickest_mixed_layer_angstrom": 0.0, "contact_atoms": 68, "contact_atoms_over_3.6_angstrom_from_the_semiconductors": 41, "structure_from_the_learned_potential": {"lattice_angstrom": [[4.468, 8.936, 0.0], [-8.936, 4.468, 0.0], [-4.949, -1.991, 41.859]], "species": ["Si", "Si", "Si", "Si", "Zr", "Zr", "Zr", "Zr", "Si", "Si", "Si", "Si", "Zr", "Zr", "Zr", "Zr", "Zr", "Zr", "Zr", "Zr", "Te", "Te", "Te", "Te", "Te", "Te", "Te", "Cd", "Cd", "Cd", "Cd", "Cd", "Te", "Te", "Te", "Te", "Te", "Zn", "Zn", "Zn", "Zn", "Zn", "Te", "Te", "Te", "Te", "Te", "Cd", "Cd", "Cd", "Cd", "Cd", "Te", "Te", "Te", "Te", "Te", "Zn", "Zn", "Zn", "Zn", "Zn", "Te", "Te", "Te", "Te", "Te", "Cd", "Cd", "Cd", "Cd", "Cd", "Te", "Te", "Te", "Te", "Te", "Zn", "Zn", "Zn", "Zn", "Zn", "Te", "Te", "Te", "Te", "Te", "Cd", "Cd", "Cd", "Cd", "Cd", "Te", "Te", "Te", "Te", "Te", "Zn", "Zn", "Zn", "Zn", "Te", "Te", "Te", "Te", "Te", "Te", "Zn", "Te", "Zr", "Zr", "Zr", "Zr", "Zr", "Zr", "Zr", "Zr", "Si", "Si", "Si", "Si", "Zr", "Zr", "Zr", "Zr", "Si", "Si", "Si", "Si", "Zr", "Zr", "Zr", "Zr", "Zr", "Zr", "Zr", "Zr", "Si", "Si", "Si", "Si", "Zr", "Zr", "Zr", "Zr", "Si", "Si", "Si", "Si", "Zr", "Zr", "Zr", "Zr", "Zr", "Zr", "Zr", "Zr"], "cartesian_positions_angstrom": [[-5.459, 6.517, -18.066], [-2.108, 7.636, -18.06], [1.238, 8.75, -18.061], [0.1, 0.919, -18.042], [-1.258, 5.129, -17.2], [-4.654, 3.998, -17.178], [2.104, 6.229, -17.154], [-3.516, 11.802, -17.124], [0.644, 10.429, -16.438], [-5.987, 8.169, -16.39], [-0.438, 2.599, -16.395], [-2.653, 9.295, -16.346], [-3.661, 6.744, -15.983], [-0.322, 7.869, -15.973], [-7.048, 5.655, -15.964], [2.958, 9.068, -15.882], [-2.524, 3.344, -14.962], [0.836, 4.364, -14.921], [-1.311, 11.0, -14.717], [-4.715, 9.82, -14.673], [1.833, 6.969, -14.181], [-4.908, 4.829, -14.16], [-3.78, 12.604, -14.158], [-1.522, 5.915, -14.073], [1.381, 10.247, -13.107], [-6.453, 8.205, -12.616], [-2.619, 9.459, -12.584], [-6.535, 5.661, -11.157], [-2.3, 11.889, -11.069], [-2.25, 7.14, -11.021], [2.299, 5.906, -10.867], [-2.238, 2.149, -10.604], [0.009, 6.688, -9.41], [-4.452, 6.683, -9.336], [0.173, 2.24, -9.345], [-4.482, 11.198, -9.285], [-0.144, 11.182, -9.216], [-4.44, 4.493, -7.811], [-4.458, 8.932, -7.852], [-0.026, 0.04, -7.828], [-0.015, 4.449, -7.842], [0.012, 8.925, -7.82], [-6.702, 4.468, -6.376], [2.234, 4.468, -6.376], [2.234, 8.936, -6.376], [-2.234, 4.468, -6.376], [-2.234, 8.936, -6.376], [-2.234, 11.169, -4.653], [-6.702, 6.702, -4.653], [2.234, 6.702, -4.653], [-2.234, 2.234, -4.653], [-2.234, 6.702, -4.653], [0.0, 11.169, -2.929], [-4.468, 6.702, -2.929], [-4.468, 11.169, -2.929], [-0.0, 2.234, -2.929], [-0.0, 6.702, -2.929], [-4.468, 4.468, -1.464], [-4.468, 8.936, -1.464], [0.0, 0.0, -1.464], [-0.0, 4.468, -1.464], [-0.0, 8.936, -1.464], [-6.702, 4.468, -0.0], [2.234, 4.468, -0.0], [2.234, 8.936, -0.0], [-2.234, 4.468, -0.0], [-2.234, 8.936, -0.0], [-2.234, 11.169, 1.724], [-6.702, 6.702, 1.724], [2.234, 6.702, 1.724], [-2.234, 2.234, 1.724], [-2.234, 6.702, 1.724], [0.0, 11.169, 3.447], [-4.468, 6.702, 3.447], [-4.468, 11.169, 3.447], [-0.0, 2.234, 3.447], [-0.0, 6.702, 3.447], [-4.468, 4.468, 4.912], [-4.468, 8.936, 4.912], [0.0, 0.0, 4.912], [-0.0, 4.468, 4.912], [-0.0, 8.936, 4.912], [-6.702, 4.468, 6.376], [2.234, 4.468, 6.376], [2.234, 8.936, 6.376], [-2.234, 4.468, 6.376], [-2.234, 8.936, 6.376], [-2.26, 11.18, 8.11], [-6.923, 6.678, 8.038], [2.391, 6.673, 8.159], [-2.154, 2.238, 8.123], [-2.253, 6.708, 8.12], [-4.625, 6.924, 9.532], [-4.357, 10.928, 9.92], [-0.024, 2.401, 9.937], [0.033, 6.838, 9.956], [-4.427, 2.347, 9.954], [4.256, 8.876, 10.543], [-4.165, 4.779, 10.835], [0.429, 9.066, 11.32], [-0.359, 5.798, 12.409], [2.784, 8.908, 12.747], [-3.355, 6.396, 12.742], [-7.317, 6.61, 13.711], [-0.665, 8.575, 13.797], [-1.647, 11.652, 14.326], [-4.935, 10.076, 14.373], [0.73, 4.593, 14.441], [-2.51, 3.35, 14.451], [-4.058, 13.034, 14.952], [-4.926, 5.208, 14.984], [1.673, 7.281, 15.019], [-1.568, 6.054, 15.062], [-2.643, 9.287, 16.114], [0.579, 10.347, 16.143], [-6.05, 8.11, 16.225], [-0.405, 2.552, 16.25], [-3.648, 6.783, 16.634], [2.93, 8.99, 16.647], [-7.052, 5.601, 16.708], [-0.353, 7.809, 16.74], [-5.121, 10.949, 17.374], [-6.236, 3.119, 17.368], [0.507, 5.317, 17.393], [-2.876, 4.236, 17.404], [-4.248, 8.438, 18.278], [-2.058, 1.719, 18.29], [-0.934, 9.545, 18.298], [1.332, 2.818, 18.339], [-5.247, 5.855, 18.715], [-8.644, 4.726, 18.723], [-1.922, 6.964, 18.743], [1.424, 8.089, 18.741], [-6.384, 9.205, 19.786], [-0.805, 3.615, 19.787], [-3.046, 10.337, 19.777], [-4.163, 2.508, 19.778], [-6.491, 3.935, 20.173], [3.553, 7.273, 20.18], [-3.134, 5.036, 20.184], [0.213, 6.152, 20.196], [-7.338, 6.468, 21.059], [-1.762, 0.883, 21.052], [-3.983, 7.59, 21.047], [-0.647, 8.702, 21.06], [0.745, 4.547, 21.929], [-2.597, 3.422, 21.927], [-4.842, 10.131, 21.917], [-1.482, 11.25, 21.914], [-4.932, 4.852, 22.314], [-3.82, 12.67, 22.311], [-1.59, 5.962, 22.33], [1.755, 7.083, 22.335], [-6.069, 8.202, 23.382], [-0.459, 2.624, 23.403], [-2.716, 9.334, 23.384], [0.652, 10.44, 23.391]]}, "structure_relaxed_in_r2scan": {"lattice_angstrom": [[4.468, 8.936, 0.0], [-8.936, 4.468, 0.0], [-4.946, -1.986, 41.901]], "species": ["Si", "Si", "Si", "Si", "Zr", "Zr", "Zr", "Zr", "Si", "Si", "Si", "Si", "Zr", "Zr", "Zr", "Zr", "Zr", "Zr", "Zr", "Zr", "Te", "Te", "Te", "Te", "Te", "Te", "Te", "Cd", "Cd", "Cd", "Cd", "Cd", "Te", "Te", "Te", "Te", "Te", "Zn", "Zn", "Zn", "Zn", "Zn", "Te", "Te", "Te", "Te", "Te", "Cd", "Cd", "Cd", "Cd", "Cd", "Te", "Te", "Te", "Te", "Te", "Zn", "Zn", "Zn", "Zn", "Zn", "Te", "Te", "Te", "Te", "Te", "Cd", "Cd", "Cd", "Cd", "Cd", "Te", "Te", "Te", "Te", "Te", "Zn", "Zn", "Zn", "Zn", "Zn", "Te", "Te", "Te", "Te", "Te", "Cd", "Cd", "Cd", "Cd", "Cd", "Te", "Te", "Te", "Te", "Te", "Zn", "Zn", "Zn", "Zn", "Te", "Te", "Te", "Te", "Te", "Te", "Zn", "Te", "Zr", "Zr", "Zr", "Zr", "Zr", "Zr", "Zr", "Zr", "Si", "Si", "Si", "Si", "Zr", "Zr", "Zr", "Zr", "Si", "Si", "Si", "Si", "Zr", "Zr", "Zr", "Zr", "Zr", "Zr", "Zr", "Zr", "Si", "Si", "Si", "Si", "Zr", "Zr", "Zr", "Zr", "Si", "Si", "Si", "Si", "Zr", "Zr", "Zr", "Zr", "Zr", "Zr", "Zr", "Zr"], "cartesian_positions_angstrom": [[-5.473, 6.528, -18.131], [-2.125, 7.645, -18.12], [1.23, 8.756, -18.132], [0.102, 0.919, -18.109], [-1.277, 5.126, -17.233], [-4.643, 3.992, -17.231], [2.083, 6.226, -17.209], [-3.518, 11.805, -17.206], [0.65, 10.398, -16.465], [-6.003, 8.169, -16.431], [-0.428, 2.588, -16.442], [-2.662, 9.29, -16.389], [-3.688, 6.746, -16.029], [-0.326, 7.86, -16.032], [-7.039, 5.639, -16.022], [2.97, 9.038, -15.963], [-2.506, 3.272, -14.97], [0.828, 4.316, -14.931], [-1.304, 10.968, -14.758], [-4.715, 9.827, -14.734], [1.82, 6.96, -14.246], [-4.898, 4.779, -14.236], [-3.77, 12.598, -14.239], [-1.523, 5.879, -14.175], [1.42, 10.236, -13.079], [-6.425, 8.205, -12.632], [-2.607, 9.472, -12.596], [-6.588, 5.67, -11.139], [-2.295, 11.917, -11.048], [-2.263, 7.336, -10.824], [2.303, 5.885, -10.865], [-2.25, 2.178, -10.602], [0.034, 6.696, -9.395], [-4.497, 6.696, -9.309], [0.156, 2.254, -9.332], [-4.492, 11.191, -9.281], [-0.148, 11.181, -9.196], [-4.443, 4.488, -7.8], [-4.464, 8.944, -7.836], [-0.031, 0.046, -7.828], [-0.021, 4.452, -7.826], [0.017, 8.941, -7.801], [-6.702, 4.468, -6.376], [2.234, 4.468, -6.376], [2.234, 8.936, -6.376], [-2.234, 4.468, -6.376], [-2.234, 8.936, -6.376], [-2.234, 11.169, -4.653], [-6.702, 6.702, -4.653], [2.234, 6.702, -4.653], [-2.234, 2.234, -4.653], [-2.234, 6.702, -4.653], [0.0, 11.169, -2.929], [-4.468, 6.702, -2.929], [-4.468, 11.169, -2.929], [0.0, 2.234, -2.929], [0.0, 6.702, -2.929], [-4.468, 4.468, -1.464], [-4.468, 8.936, -1.464], [0.0, 0.0, -1.464], [0.0, 4.468, -1.464], [0.0, 8.936, -1.464], [-6.702, 4.468, 0.0], [2.234, 4.468, 0.0], [2.234, 8.936, 0.0], [-2.234, 4.468, 0.0], [-2.234, 8.936, 0.0], [-2.234, 11.169, 1.724], [-6.702, 6.702, 1.724], [2.234, 6.702, 1.724], [-2.234, 2.234, 1.724], [-2.234, 6.702, 1.724], [0.0, 11.169, 3.447], [-4.468, 6.702, 3.447], [-4.468, 11.169, 3.447], [0.0, 2.234, 3.447], [0.0, 6.702, 3.447], [-4.468, 4.468, 4.912], [-4.468, 8.936, 4.912], [0.0, 0.0, 4.912], [0.0, 4.468, 4.912], [0.0, 8.936, 4.912], [-6.702, 4.468, 6.376], [2.234, 4.468, 6.376], [2.234, 8.936, 6.376], [-2.234, 4.468, 6.376], [-2.234, 8.936, 6.376], [-2.281, 11.18, 8.106], [-6.917, 6.676, 8.034], [2.396, 6.674, 8.155], [-2.154, 2.236, 8.11], [-2.256, 6.709, 8.122], [-4.622, 6.943, 9.541], [-4.365, 10.921, 9.924], [-0.027, 2.399, 9.917], [0.041, 6.801, 9.955], [-4.426, 2.345, 9.928], [4.263, 8.877, 10.528], [-4.153, 4.772, 10.797], [0.432, 9.054, 11.288], [-0.316, 5.826, 12.419], [2.808, 8.914, 12.765], [-3.371, 6.377, 12.747], [-7.322, 6.668, 13.683], [-0.652, 8.585, 13.745], [-1.646, 11.632, 14.378], [-4.961, 10.114, 14.394], [0.715, 4.631, 14.471], [-2.516, 3.388, 14.477], [-4.02, 13.068, 14.952], [-4.962, 5.204, 14.998], [1.656, 7.312, 15.026], [-1.586, 6.098, 15.082], [-2.652, 9.285, 16.142], [0.582, 10.353, 16.163], [-6.04, 8.136, 16.226], [-0.427, 2.56, 16.257], [-3.676, 6.776, 16.658], [2.947, 8.996, 16.653], [-7.057, 5.622, 16.704], [-0.364, 7.837, 16.732], [-5.099, 10.961, 17.407], [-6.236, 3.119, 17.432], [0.489, 5.328, 17.445], [-2.895, 4.24, 17.431], [-4.248, 8.415, 18.309], [-2.054, 1.697, 18.316], [-0.925, 9.525, 18.333], [1.329, 2.819, 18.336], [-5.259, 5.854, 18.724], [-8.636, 4.729, 18.729], [-1.923, 6.965, 18.74], [1.424, 8.084, 18.73], [-6.38, 9.197, 19.784], [-0.809, 3.603, 19.787], [-3.04, 10.33, 19.793], [-4.166, 2.499, 19.799], [-6.495, 3.929, 20.178], [3.556, 7.27, 20.171], [-3.139, 5.032, 20.178], [0.211, 6.151, 20.193], [-7.345, 6.466, 21.059], [-1.764, 0.885, 21.055], [-3.982, 7.589, 21.052], [-0.644, 8.699, 21.066], [0.747, 4.538, 21.947], [-2.599, 3.422, 21.938], [-4.839, 10.122, 21.93], [-1.486, 11.236, 21.932], [-4.938, 4.846, 22.325], [-3.822, 12.664, 22.323], [-1.588, 5.951, 22.329], [1.762, 7.072, 22.336], [-6.064, 8.195, 23.399], [-0.464, 2.619, 23.419], [-2.714, 9.317, 23.409], [0.653, 10.427, 23.4]]}}], "notes_on_the_results": {"notes": ["in cells 1 and 2 the two interfaces together are rich in the semiconductor's anions, as the search could choose among a face's endings and add atoms; a real contact with fewer to draw on could have another barrier", "the search could add or remove atoms at the chemical potentials given, as if from a reservoir, and the interface energy includes what that gained; had the two crystals been their only source, with pure elements left over or the alloy's proportions shifted, the same cells would give 1.05 J/m², or less if those elements reacted in turn", "along (001) this ordered alloy is a stack of pure planes, and the search tried only three of each face's four endings, so which parent compound's layer meets the contact, and a surplus of up to a plane, may come from that limit or from only a slight preference"]}, "run_times": ["structure search with the learned potential PET-MAD, 2 runs (154 to 157 atoms): 846 to 998 s each on 16 vCPUs (AMD EPYC).", "r²SCAN relaxation of a contact's cell in our DFT code, 2 runs (154 to 157 atoms): 89 to 91 s each on 32 vCPUs (AMD EPYC).", "r²SCAN single point of a contact's cell in our DFT code (154 atoms): 130 s on 32 vCPUs (AMD EPYC).", "r²SCAN single point of the bulk semiconductor in our DFT code (4 atoms): 4 s on 16 vCPUs (AMD EPYC).", "r²SCAN single points of the bulk references in our DFT code, 2 runs (4 to 10 atoms): 5 to 6 s each on 8 vCPUs (AMD EPYC).", "r²SCAN single points of the bulk references in our DFT code, 5 runs (2 to 3 atoms): 4 to 6 s each on 16 vCPUs (AMD EPYC).", "r²SCAN single point of a contact's cell in our DFT code (157 atoms): 157 s on 60 vCPUs (AMD EPYC)."]}